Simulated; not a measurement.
{"formula": "Y11Nb3O24", "space_group": "P1", "property": "dielectric response", "method": {"name": "r²SCAN perturbation theory, at 0 K", "program": "dft", "known_error": "In our tests against measurements, in r²SCAN, electronic permittivities under 5, in transition metals' compounds, were typically 10% off (4 crystals), and static ones from 20 to 40 were 16% off (20, mostly measured at room temperature)."}, "notes": ["The indices and the reflectance, at normal incidence, hold well below the gap and above the vibrations, and the polarisability is by Clausius and Mossotti's relation. A single permittivity is a mean over directions, and the single index and the reflectance follow from the mean electronic permittivity. The principal indices are listed lowest first, and the birefringence is their spread.", "Tensors have x along a and y in the plane of a and b, and a Born tensor is that of the atom at its site's listed position, with a row for each direction of the field. An element's sites are numbered in the structure's order.", "The listed frequencies are harmonic, at Γ and transverse, with each degenerate set given once. Stability away from Γ wasn't calculated.", "The static permittivity is for a cell that keeps its shape, so it leaves out any part from a piezoelectric strain.", "The remaining notes are on the crystal's structure and ground state.", "In a wide-gap oxide of Ti, V, Nb, Ta, Mo or W, the gap in r²SCAN is typically 0 to 15% below the measured edge of absorption, by our tests."], "structure": {"cell": {"a": 8.298, "b": 8.341, "c": 8.4, "alpha": 70.84, "beta": 72.43, "gamma": 71.55}, "sites": [["Y", "1a", 0, 0, 0], ["Y", "1a", 0.0204, 0.8065, 0.6688], ["Y", "1a", 0.1928, 0.3597, 0.8846], ["Y", "1a", 0.2224, 0.1716, 0.547], ["Y", "1a", 0.3222, 0.9756, 0.2096], ["Y", "1a", 0.4964, 0.4984, 0.4829], ["Y", "1a", 0.5272, 0.3044, 0.1543], ["Y", "1a", 0.6888, 0.8657, 0.3792], ["Y", "1a", 0.715, 0.6658, 0.0452], ["Y", "1a", 0.8331, 0.4644, 0.6923], ["Y", "1a", 0.8868, 0.1964, 0.3512], ["Nb", "1a", 0.1001, 0.5956, 0.2815], ["Nb", "1a", 0.4001, 0.6835, 0.8271], ["Nb", "1a", 0.6059, 0.0815, 0.7666], ["O", "1a", 0.0108, 0.3782, 0.4073], ["O", "1a", 0.034, 0.2408, 0.7827], ["O", "1a", 0.0963, 0.1706, 0.1104], ["O", "1a", 0.1175, 0.0065, 0.4537], ["O", "1a", 0.1865, 0.802, 0.1727], ["O", "1a", 0.2107, 0.8894, 0.7831], ["O", "1a", 0.2713, 0.5255, 0.0262], ["O", "1a", 0.2862, 0.5992, 0.6936], ["O", "1a", 0.3163, 0.4416, 0.3597], ["O", "1a", 0.3969, 0.2278, 0.6747], ["O", "1a", 0.4436, 0.0749, 0.354], ["O", "1a", 0.4725, 0.1635, 0.9811], ["O", "1a", 0.5074, 0.8576, 0.8767], ["O", "1a", 0.5357, 0.7502, 0.2789], ["O", "1a", 0.5816, 0.6678, 0.6145], ["O", "1a", 0.6076, 0.5138, 0.9248], ["O", "1a", 0.6816, 0.417, 0.2542], ["O", "1a", 0.6988, 0.2913, 0.6364], ["O", "1a", 0.7441, 0.9874, 0.5636], ["O", "1a", 0.777, 0.0915, 0.1902], ["O", "1a", 0.8136, 0.9446, 0.8689], ["O", "1a", 0.9042, 0.7136, 0.1715], ["O", "1a", 0.9418, 0.5673, 0.8504], ["O", "1a", 0.9678, 0.6764, 0.486]], "relaxed_in": "r²SCAN", "starting_structure": "a guess, made by putting other elements into another crystal's structure, and relaxing or resizing it with learned potentials"}, "values": {"static_permittivity": 23.4, "electronic_permittivity": 4.27, "ionic_permittivity": 19.1, "refractive_index": 2.07, "principal_refractive_indices": [2.028, 2.083, 2.089], "birefringence": 0.061, "reflectance_below_the_gap": 0.121, "electronic_polarisability_Å3_per_formula_unit": 63.3, "static_permittivity_tensor": [[25.2, 1.5, -4.3], [1.5, 22.4, -1.5], [-4.3, -1.5, 22.6]], "electronic_permittivity_tensor": [[4.3, -0.05, -0.09], [-0.05, 4.28, -0.09], [-0.09, -0.09, 4.24]], "born_charges_e": [{"site": "Y1", "mean": 3.91, "tensor": [[3.63, 0, -0.25], [-0.22, 3.91, 0.16], [0.03, -0.04, 4.19]]}, {"site": "Y2", "mean": 3.83, "tensor": [[4.09, -0.14, -0.23], [-0.04, 3.77, -0.41], [0.08, -0.29, 3.64]]}, {"site": "Y3", "mean": 3.78, "tensor": [[3.98, 0.22, -0.33], [0.1, 4.21, -0.37], [-0.22, -0.37, 3.15]]}, {"site": "Y4", "mean": 3.86, "tensor": [[3.67, 0.07, 0.22], [-0.12, 3.87, -0.02], [0.06, 0.29, 4.04]]}, {"site": "Y5", "mean": 3.84, "tensor": [[4.29, 0.03, 0.23], [-0.04, 3.61, 0.33], [-0.13, -0.24, 3.63]]}, {"site": "Y6", "mean": 3.84, "tensor": [[3.15, 0.27, 0.2], [-0.11, 3.89, 0.02], [0.16, 0.3, 4.48]]}, {"site": "Y7", "mean": 3.89, "tensor": [[3.47, -0.01, 0.06], [0.22, 4.4, -0.25], [0.45, -0.33, 3.81]]}, {"site": "Y8", "mean": 3.89, "tensor": [[3.96, 0.04, -0.31], [0.15, 3.98, 0.01], [0, -0.31, 3.73]]}, {"site": "Y9", "mean": 3.88, "tensor": [[3.78, 0.18, 0.13], [-0.01, 3.42, 0.1], [0.06, 0.22, 4.45]]}, {"site": "Y10", "mean": 3.89, "tensor": [[4.4, -0.25, -0.01], [-0.17, 3.88, 0.34], [-0.28, 0.15, 3.39]]}, {"site": "Y11", "mean": 3.89, "tensor": [[4.28, -0.19, 0.05], [-0.12, 3.62, 0.21], [-0.1, -0.05, 3.77]]}, {"site": "Nb1", "mean": 6.41, "tensor": [[6.32, -0.74, -0.59], [-0.34, 6.33, -1.25], [-0.72, -0.57, 6.59]]}, {"site": "Nb2", "mean": 5.86, "tensor": [[6.91, -0.15, 0.02], [0.09, 5.45, 0.16], [-0.29, -0.2, 5.23]]}, {"site": "Nb3", "mean": 6.74, "tensor": [[6.42, -0.49, -0.64], [-0.43, 7.25, -0.73], [-0.53, -0.08, 6.55]]}, {"site": "O1", "mean": -2.62, "tensor": [[-2.49, -0.73, 0.36], [-0.83, -3.15, 0.88], [0.28, 0.58, -2.22]]}, {"site": "O2", "mean": -2.59, "tensor": [[-2.43, 0.35, -0.01], [0.27, -2.74, 0.27], [-0.06, 0.25, -2.62]]}, {"site": "O3", "mean": -2.54, "tensor": [[-2.47, -0.16, 0.34], [0.09, -2.3, 0.24], [0.37, 0.3, -2.87]]}, {"site": "O4", "mean": -2.55, "tensor": [[-2.58, -0.21, 0.15], [-0.02, -2.36, 0.27], [0.25, 0.24, -2.72]]}, {"site": "O5", "mean": -2.57, "tensor": [[-2.52, -1.11, 0.36], [-0.96, -3.06, 0.84], [0.34, 0.92, -2.12]]}, {"site": "O6", "mean": -2.51, "tensor": [[-2.65, 1.16, -0.16], [0.96, -3.03, 0.15], [-0.25, 0.19, -1.84]]}, {"site": "O7", "mean": -2.49, "tensor": [[-2.04, -0.33, 0.75], [-0.24, -2.04, 0.03], [0.83, 0.13, -3.39]]}, {"site": "O8", "mean": -2.49, "tensor": [[-2.76, -0.27, -0.33], [-0.39, -2.45, -0.53], [-0.17, -0.36, -2.24]]}, {"site": "O9", "mean": -2.62, "tensor": [[-3.31, 0.86, -0.52], [0.82, -2.42, 0.29], [-0.56, 0.15, -2.13]]}, {"site": "O10", "mean": -2.6, "tensor": [[-3.29, 0.77, -0.64], [0.69, -2.39, 0.29], [-0.64, 0.2, -2.11]]}, {"site": "O11", "mean": -2.55, "tensor": [[-2.55, 0.25, 0.13], [0.16, -2.67, -0.2], [0.26, -0.02, -2.42]]}, {"site": "O12", "mean": -2.63, "tensor": [[-1.92, -0.05, 0.25], [0.05, -2.56, -0.98], [0.35, -0.89, -3.43]]}, {"site": "O13", "mean": -2.7, "tensor": [[-2.97, -1.58, 0.11], [-1.5, -3.36, 0.54], [0.08, 0.51, -1.78]]}, {"site": "O14", "mean": -2.55, "tensor": [[-2.36, 0.21, 0.01], [0.02, -2.72, -0.01], [-0.15, 0.13, -2.58]]}, {"site": "O15", "mean": -2.48, "tensor": [[-2.33, 0.16, 0.78], [0.23, -1.94, -0.27], [0.79, -0.36, -3.18]]}, {"site": "O16", "mean": -2.54, "tensor": [[-2.77, 0.37, -0.17], [0.58, -2.38, 0.43], [-0.17, 0.37, -2.45]]}, {"site": "O17", "mean": -2.57, "tensor": [[-2.4, 0.2, -0.14], [0.17, -2.66, 0.17], [-0.19, 0.11, -2.65]]}, {"site": "O18", "mean": -2.6, "tensor": [[-2.49, -0.88, 0.48], [-0.87, -3.1, 0.97], [0.29, 0.64, -2.2]]}, {"site": "O19", "mean": -2.59, "tensor": [[-2.04, 0.06, 0.28], [0.1, -2.47, -0.87], [0.37, -0.98, -3.25]]}, {"site": "O20", "mean": -2.55, "tensor": [[-2.56, 0.22, 0.37], [0.27, -2.6, -0.26], [0.31, 0.05, -2.48]]}, {"site": "O21", "mean": -2.64, "tensor": [[-3.48, 0.84, -0.63], [0.67, -2.28, 0.19], [-0.7, 0.22, -2.15]]}, {"site": "O22", "mean": -2.52, "tensor": [[-3.45, 0.73, -0.85], [0.54, -1.98, 0.23], [-0.84, 0.24, -2.13]]}, {"site": "O23", "mean": -2.58, "tensor": [[-2.69, 0.21, 0.2], [0.19, -2.7, -0.18], [0.22, -0.07, -2.35]]}, {"site": "O24", "mean": -2.46, "tensor": [[-1.8, 0.09, 0.35], [0.05, -2.25, -0.77], [0.44, -1.01, -3.34]]}], "infrared_active_frequencies_cm-1": [85, 95, 99, 107, 115, 117, 125, 130, 134, 138, 139, 140, 144, 149, 151, 152, 157, 161, 163, 165, 167, 174, 179, 183, 186, 189, 194, 201, 204, 207, 209, 217, 223, 224, 231, 233, 239, 244, 247, 255, 257, 259, 260, 272, 275, 276, 282, 288, 291, 296, 299, 312, 313, 322, 323, 328, 331, 332, 339, 344, 347, 350, 357, 363, 365, 372, 379, 384, 389, 392, 395, 399, 402, 405, 416, 418, 421, 424, 425, 434, 438, 441, 443, 459, 470, 475, 478, 491, 502, 505, 516, 523, 529, 536, 538, 546, 553, 559, 570, 579, 590, 598, 610, 623, 651, 654, 659, 678, 719, 738, 783], "permittivity_that_each_adds": [0.36, 0.7, 1.59, 0.22, 0.13, 0.04, 0.32, 0.15, 0.17, 0.05, 0.3, 0.02, 0.32, 0.22, 0.05, 0.13, 0.05, 0.06, 0.12, 0.12, 0.48, 0.09, 0.15, 0.71, 0.45, 0.79, 0.7, 0.41, 0.57, 0.22, 0.02, 0.29, 0.2, 0.31, 0.06, 0.04, 0.03, 0.02, 0.19, 0.03, 0.07, 0.04, 0.27, 0.42, 0.57, 0.0, 0.03, 0.08, 0.01, 0.16, 0.11, 0.29, 0.27, 0.01, 0.31, 0.31, 0.52, 0.07, 0.14, 0.7, 0.43, 0.2, 0.06, 0.31, 0.74, 0.16, 0.26, 0.03, 0.03, 0.03, 0.1, 0.09, 0.03, 0.25, 0.02, 0.11, 0.18, 0.01, 0.08, 0.03, 0.11, 0.06, 0.03, 0.01, 0.05, 0.01, 0.05, 0.03, 0.03, 0.02, 0.02, 0.02, 0.03, 0.01, 0.01, 0.02, 0.01, 0.01, 0.04, 0.04, 0.03, 0.01, 0.06, 0.01, 0.0, 0.01, 0.01, 0.01, 0.0, 0.0, 0.01], "other_optical_frequencies_cm-1": [], "highest_polar_longitudinal_frequency_cm-1": 789}, "ground_state": {"method": "r²SCAN", "program": "dft", "energy_above_hull_meV_per_atom": 0, "magnetic_order": "none"}, "notes_on_the_results": {"notes": ["Of the 19.1 that the ions add to the mean permittivity, 1.59 comes from the vibration at 99 cm⁻¹ (kinetic energy 54% Nb, 33% Y and 13% O). The lowest vibration that adds 0.1 or more is at 85 cm⁻¹ (67% Y, 18% Nb and 15% O), and adds 0.36. The polar vibrations' mean frequency, weighted by what each adds and taken over inverse squares, is 172 cm⁻¹.", "The lowest optical vibration's kinetic energy is 67% Y, 18% Nb and 15% O, and the highest one's 98% O."]}, "run_times": {"this_property": ["r²SCAN DFPT Γ-point phonons, permittivity and Born charges with their ground state (38 atoms, 3×3×3 k-mesh, further k-points of its own for the field's response): 6.2 min on 16 vCPUs (AMD EPYC)."]}}